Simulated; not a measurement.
{"formula": "RbCa2Nb3O10", "space_group": "P4/mmm", "property": "Bader charges", "method": {"name": "r²SCAN, with Bader's analysis of the density", "program": "our DFT code", "known_error": "In our tests on over 100 crystals, our DFT code's and VASP's mean charges of an element differed by 0.01 e in the median, and by about 0.3 e at most, in perchlorates, where our DFT code's match a calculation with all the electrons."}, "notes": ["Sites are numbered by element in the order of the structure's list, and are given only where an element's atoms differ by 0.05 e or more.", "A Bader charge is not an oxidation state: in a salt it's usually smaller, and in an alloy it also counts how the atoms share the space.", "Our own script averages the atoms' charges, and gives any maximum of the density on a bond between two like atoms of a non-metal or metalloid to those atoms.", "The remaining notes are on the crystal's structure and ground state.", "A real form can lie above another if it is made at high pressure or temperature. DFT can also misrank two forms, as r²SCAN puts rutile above anatase, and hcp Co above bcc.", "The gap in r²SCAN is typically 20 to 30% too narrow, by our tests."], "caution": "The crystal's structure or ground state is in some doubt; see the notes after the results.", "structure": {"cell": {"a": 3.907, "c": 15.058}, "sites": [["Rb", "1a", 0, 0, 0], ["Ca", "2g", 0, 0, 0.3506], ["Nb", "1d", 0.5, 0.5, 0.5], ["Nb", "2h", 0.5, 0.5, 0.2179], ["O", "2e", 0, 0.5, 0.5], ["O", "2h", 0.5, 0.5, 0.1005], ["O", "2h", 0.5, 0.5, 0.3708], ["O", "4i", 0, 0.5, 0.2464]], "relaxed_in": "r²SCAN", "starting_structure": "a calculated one from the Materials Project"}, "values": {"mean_charges_e": {"Rb": 0.9, "Ca": 1.65, "Nb": 2.86, "O": -1.28}, "charges_of_unlike_sites_e": {"Nb1": 2.9, "Nb2": 2.84, "O1": -1.32, "O2": -1.11, "O3": -1.35, "O4": -1.3}, "mean_basin_volumes_Å3": {"Rb": 28.1, "Ca": 12.4, "Nb": 9.0, "O": 15.0}}, "ground_state": {"method": "r²SCAN", "program": "our DFT code", "energy_above_hull_meV_per_atom": 46, "magnetic_order": "none"}, "notes_on_the_results": {"notes": ["The remaining notes are on the crystal's structure and ground state.", "The crystal lies 46 meV per atom above another structure of this formula, one from OQMD in space group Pc."]}, "run_times": {"this_property": ["Our DFT code, r²SCAN single point with Bader charges (16 atoms, 196 k-points): 23 s on 4 vCPUs (AMD EPYC)."]}}